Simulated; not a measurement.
{"subject": "InP with B on 6.25% of the In sites (1.2×10²¹ cm⁻³)", "series": ["Dopants on 6.25% of the In sites of InP (1.2×10²¹ cm⁻³)", "B on In in InP"], "host": {"name": "InP", "space_group": "F-43m", "conventional_vectors_ang": {"a": [5.886, 0.0, 0.0], "b": [0.0, 5.886, 0.0], "c": [0.0, 0.0, 5.886]}, "about": "Its lattice was relaxed beforehand in our DFT code, with r²SCAN+rVV10.", "conduction_edge_at": "Γ", "valence_edge_at": "Γ"}, "cell": {"about": "One neutral dopant in a periodic cell with the undoped lattice, so the dopants form an ordered array, all of them substitutional, with no pairs, clusters or compensating defects. It doesn't show whether so much can be dissolved, or how much of it would be active in a real sample. In particular, one neutral dopant can't form a negative DX centre by taking another's electron.", "formula": "In15P16B", "nearest_dopants_apart_ang": 10.2, "vectors_ang": [[-5.886, 5.886, 5.886], [5.886, -5.886, 5.886], [5.886, 5.886, -5.886]]}, "structure": {"method": "r²SCAN in VASP 6.6.1 (our patched build), on a k-mesh of 3×3×3, through Γ, with our own optimiser. PBEsol first relaxed 6 starts with no symmetry in a cell of 64 atoms: the dopant on its site, with its neighbours moved out or in, with a bond broken in either of two ways, and shaken. r²SCAN then relaxed the lowest few there, each with the symmetry that it nearly had, and the best once more with no symmetry and a bond stretched. The lowest, and up to three others that might be lower at this concentration, were then relaxed in this cell. A form with less symmetry is taken only if it's lower by about 0.03 eV. In r²SCAN, a dopant whose valence differs from the replaced atom's began with a moment, and unless one is given lost it, or was lower without it. A hybrid's own relaxation, which wasn't run, might trap a carrier that this leaves free.", "site": "In site, beside 4 P", "point_group": "-43m", "keeps_the_site's_symmetry": true, "dopant's_move_ang": 0.0, "bonds_ang": ["P 2.098", "P 2.098", "P 2.098", "P 2.098"], "the_replaced_atom's_bonds_ang": ["P 2.549", "P 2.549", "P 2.549", "P 2.549"], "atoms_near_the_dopant_ang": ["B 0.000 0.000 0.000", "P 1.211 -1.211 -1.211", "P -1.211 1.211 -1.211", "P -1.211 -1.211 1.211", "P 1.211 1.211 1.211", "In 0.024 -2.854 2.854", "In 0.024 2.854 -2.854", "In -2.854 0.024 2.854", "In 2.854 2.854 -0.024", "In 2.854 -0.024 2.854", "In -2.854 2.854 0.024", "In -0.024 2.854 2.854", "In -0.024 -2.854 -2.854", "In 2.854 0.024 -2.854", "In 2.854 -2.854 0.024", "In -2.854 -0.024 -2.854", "In -2.854 -2.854 -0.024"]}, "lattice_strain": {"method": "r²SCAN in VASP 6.6.1 (our patched build): the doped cell's stress, less the undoped cell's and corrected for the plane waves' cutoff and the forces left on its atoms, over the host's stiffness. This is the strain that would free the cell, to first order, averaged over the dopant's orientations. It includes the free carriers' own effect. The bands below are at the undoped lattice, and the gap's further change is the undoped host's under this strain, in r²SCAN.", "known_error": "Against measured lattices, for 17 dopants in Si, Ge, diamond, GaAs, GaSb and two oxides, the median error in the strain over the dopants' density was 0.25 Å³, or 9%, with every sign right, which passed our check. In those oxides, Nb's in SrTiO₃ was 1% too large, and Sn's in In₂O₃ 37% too small. It has no layered host.", "mean_linear_strain_percent": -1.422, "linear_strain_over_the_dopants'_density_ang3": -11.6, "gap's_further_change_eV": 0.249}, "bands": {"method": "Each method is a self-consistent run in VASP 6.6.1 (our patched build) on the structure above, with a Gaussian smearing of 0.08 eV and no spin–orbit coupling. Our own script unfolds its orbitals by projecting them on the host's Bloch states. A doped cell's band edge is where most of the weight of the host's edge state has gone, so the dopant's own states may lie in the gap beyond it. Where the dopant splits degenerate states, an edge or valley is the mean of those that fold onto one k-point of the cell. Changes are from the same cell with no dopant, and an edge's own shift is against the mean potential at the cores of the host's atoms beyond the dopant's neighbours. A share on an atom is that of the weight within all the atoms' spheres. Carriers count as free where over half of their orbital (or 35%, if that gives a whole number of them) lies on the host's few states nearest the edge, or nearly all on its nearest dozen, and the edge itself holds some. Two filled orbitals that share one such state evenly count as one. The plane waves reach 330 eV, with the PAW files B_GW, In_d_GW and P_GW. The array folds host states near the conduction edge onto each other, and the dopant's self-consistent potential mixes them. The scattering potential is the root-mean-square matrix element between those that first become nearly level, about 0.81 eV from the edge and 1.07 Å⁻¹ apart, times the cell's volume. Where a second band is nearly level at the same wavevector, the mean includes the element with it too, which may be zero by symmetry. In the Born approximation the rate of scattering between them goes as its square. It isn't a mobility, and says nothing of scattering between other states. It's left out where the dopant mixes them strongly with further levels.", "known_error": "For 11 isovalent dopants in tetrahedral hosts and In₂O₃, HSE06's change of gap, with the lattice free, always had the measured sign, and a median error of 0.02 eV, or 18% (15 to 34% in the meta-GGAs). It missed our check on the differences between one host's dopants. In our tests on F in ZnO and Al in Si, a cutoff of 620 eV with finer grids moved the meta-GGAs' change of gap, Fermi level and mass by at most 1%. For Al in 54 atoms of Si, a finer k-mesh moved HSE06's by 3%, 1% and under 1%. The array's shape matters. For 147 dopants in two shapes of cell, scaled to one concentration, r²SCAN's change of gap differed by a median of 0.012 eV (28% of it), and for one in ten by over 0.04 eV, or more than its own size. ", "HSE06, a screened hybrid": {"k_mesh": "2×2×2, shifted off Γ", "spin": "It was run without spin.", "outcome": "It gives no free carriers.", "undoped_gap_eV": 1.389, "gap_change_eV": -0.225, "conduction_edge": {"shift_eV": -0.225, "weight_kept_percent": 93, "on_the_dopant_percent": 3.3}, "valence_edge": {"shift_eV": 0.0, "weight_kept_percent": 90, "on_the_dopant_percent": 0.7}, "gap_between_the_cell's_filled_and_empty_bands_at_the_k_points_run_eV": 1.165, "conduction_band_at_the_level_that_one_electron_for_each_dopant_would_reach": {"slope_over_the_undoped_band's": 0.91, "at_each_pair_of_k_points": [0.93, 0.93, 0.93, 0.88], "with_only_the_seven_nearest_put_down_to_the_array": 0.88, "with_the_array's_own_slowing": 0.79, "weight_kept_percent": 70, "on_the_dopant_percent": 5.4, "mostly_in_its_shell": "s", "on_the_replaced_atom_when_undoped_percent": 3.5}, "scattering_potential_for_electrons_eV_ang3": 58.0}, "r²SCAN, a meta-GGA": {"k_mesh": "6×6×6, shifted off Γ", "spin": "It was run without spin.", "outcome": "It gives no free carriers.", "gap_change_eV": -0.229, "conduction_edge": {"shift_eV": -0.234, "weight_kept_percent": 92, "on_the_dopant_percent": 3.4}, "valence_edge": {"shift_eV": -0.005, "weight_kept_percent": 90, "on_the_dopant_percent": 0.6}, "gap_between_the_cell's_filled_and_empty_bands_at_the_k_points_run_eV": 0.847, "conduction_band_at_the_level_that_one_electron_for_each_dopant_would_reach": {"slope_over_the_undoped_band's": 0.91, "at_each_pair_of_k_points": [0.9, 0.93, 0.93, 0.88], "with_only_the_seven_nearest_put_down_to_the_array": 0.87, "with_the_array's_own_slowing": 0.79, "weight_kept_percent": 68, "on_the_dopant_percent": 5.5, "mostly_in_its_shell": "s", "on_the_replaced_atom_when_undoped_percent": 3.7}, "scattering_potential_for_electrons_eV_ang3": 57.0}, "TASK, a meta-GGA made for band gaps": {"k_mesh": "6×6×6, shifted off Γ", "spin": "It was run without spin.", "outcome": "It gives no free carriers.", "gap_change_eV": -0.306, "conduction_edge": {"shift_eV": -0.305, "weight_kept_percent": 90, "on_the_dopant_percent": 4.4}, "valence_edge": {"shift_eV": 0.001, "weight_kept_percent": 91, "on_the_dopant_percent": 0.6}, "gap_between_the_cell's_filled_and_empty_bands_at_the_k_points_run_eV": 1.509, "conduction_band_at_the_level_that_one_electron_for_each_dopant_would_reach": {"slope_over_the_undoped_band's": 0.94, "at_each_pair_of_k_points": [1.0, 0.96, 0.96, 0.9], "with_only_the_seven_nearest_put_down_to_the_array": 0.9, "with_the_array's_own_slowing": 0.81, "weight_kept_percent": 70, "on_the_dopant_percent": 6.0, "mostly_in_its_shell": "s", "on_the_replaced_atom_when_undoped_percent": 3.3}, "scattering_potential_for_electrons_eV_ang3": 48.0}, "LAK, a meta-GGA made for gaps and bonding": {"k_mesh": "6×6×6, shifted off Γ", "spin": "It was run without spin.", "outcome": "It gives no free carriers.", "gap_change_eV": -0.282, "conduction_edge": {"shift_eV": -0.275, "weight_kept_percent": 90, "on_the_dopant_percent": 3.8}, "valence_edge": {"shift_eV": 0.007, "weight_kept_percent": 91, "on_the_dopant_percent": 0.7}, "gap_between_the_cell's_filled_and_empty_bands_at_the_k_points_run_eV": 1.317, "conduction_band_at_the_level_that_one_electron_for_each_dopant_would_reach": {"slope_over_the_undoped_band's": 0.92, "at_each_pair_of_k_points": [0.98, 0.93, 0.93, 0.87], "with_only_the_seven_nearest_put_down_to_the_array": 0.86, "with_the_array's_own_slowing": 0.75, "weight_kept_percent": 63, "on_the_dopant_percent": 6.4, "mostly_in_its_shell": "s", "on_the_replaced_atom_when_undoped_percent": 3.6}, "scattering_potential_for_electrons_eV_ang3": 63.0}, "agreement": "The methods agree on the number of free carriers. At the undoped lattice the gap narrows in HSE06, r²SCAN, TASK and LAK."}, "run_times": ["PBEsol relaxation of a doped cell in VASP, 6 runs (64 atoms): 220 to 603 s each on 8 vCPUs (AMD EPYC, Intel Xeon).", "r²SCAN relaxation of a doped cell in VASP (64 atoms): 810 s on 16 vCPUs (AMD EPYC).", "r²SCAN relaxation of a doped cell in VASP (64 atoms): 2,204 s on 32 vCPUs (AMD EPYC).", "r²SCAN relaxation of a doped cell in VASP (32 atoms): 544 s on 8 vCPUs (AMD EPYC).", "r²SCAN stress of the doped cell in VASP (32 atoms): 890 s on 16 vCPUs (AMD EPYC).", "r²SCAN stress of the undoped cell in VASP (32 atoms): 750 s on 16 vCPUs (AMD EPYC).", "r²SCAN bands of the doped cell in VASP (32 atoms): 682 s on 16 vCPUs (AMD EPYC).", "r²SCAN bands of the undoped cell in VASP (32 atoms): 580 s on 16 vCPUs (Intel Xeon).", "TASK bands of the doped cell in VASP (32 atoms): 499 s on 16 vCPUs (AMD EPYC).", "TASK bands of the undoped cell in VASP (32 atoms): 611 s on 16 vCPUs (AMD EPYC).", "LAK bands of the doped cell in VASP (32 atoms): 827 s on 16 vCPUs (AMD EPYC).", "LAK bands of the undoped cell in VASP (32 atoms): 669 s on 16 vCPUs (AMD EPYC).", "HSE06 bands of the doped cell in VASP (32 atoms): 1,531 s on 32 vCPUs (AMD EPYC).", "HSE06 bands of the undoped cell in VASP (32 atoms): 1,481 s on 32 vCPUs (AMD EPYC)."]}